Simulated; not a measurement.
{"formula": "Mg3Ga", "space_group": "Pm-3m", "property": "plasma frequency and Fermi velocity", "method": {"name": "r²SCAN", "program": "The DFT code and BoltzTraP2 26.3.1", "known_error": "In our tests on 28 metals, its plasma frequencies missed the measured ones by 13% in the median and were mostly too high, most of all in the magnets Fe and FeSn, at 1.7 and 2.6 times the measured."}, "notes": ["BoltzTraP2 interpolated the bands from 240 irreducible k-points. The sums over the Fermi surface are at 300 K, without spin–orbit coupling. The plasma frequency is Drude's, unscreened. All electrons are taken to have one mean free path λ, which isn't calculated. Correlations that make electrons heavier are left out."], "structure": {"cell": {"a": 4.314}, "sites": [["Mg", "3c", 0, 0.5, 0.5], ["Ga", "1a", 0, 0, 0]], "relaxed_in": "r²SCAN", "starting_structure": "a calculated one from the Materials Project"}, "values": {"plasma_frequency_eV": 7.77, "rms_fermi_velocity_1e5_m_per_s": 11.2, "resistivity_times_mean_free_path_1e-16_ohm_m2": 9.36}, "ground_state": {"method": "r²SCAN", "program": "dft", "energy_above_hull_meV_per_atom": 45, "magnetic_order": "none"}, "notes_on_the_results": {"notes": ["On their own k-mesh, these sums have 0.37 states per eV and atom at the Fermi level.", "The remaining notes are on the crystal's structure and ground state.", "Another structure of this formula, one built by analogy with a form of Mg₃In, in space group R-3m, lies 9 meV per atom below the crystal."]}, "run_times": {"this_property": ["r²SCAN single point with band energies, 5 runs (4 atoms, 9×9×9 k-mesh): from 5 s (bands at 110 k-points) to 12 s (bands at 320 k-points) on 4 vCPUs (Intel Xeon), summing to 41 s.", "BoltzTraP2, band interpolation and Boltzmann transport, 3 runs (4 atoms, 6 bands): from 9 s (240 irreducible k-points) to 14 s (110 irreducible k-points) on 4 vCPUs (AMD EPYC), summing to 37 s.", "Together these used 5.2 vCPU-minutes."]}}